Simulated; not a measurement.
{"conductor": "Cu (fcc)", "grain_boundary": "asymmetric 52.2° boundary (3 -4 0)/(2 -11 10) (Σ75)", "guest": "S", "series": ["S at the asymmetric 52.2° boundary (3 -4 0)/(2 -11 10) (Σ75) of Cu (fcc)", "4.17 guests per nm² at the asymmetric 52.2° boundary (3 -4 0)/(2 -11 10) (Σ75) of Cu (fcc)"], "method_of_the_energies": "Plane-wave PAW DFT in our DFT code, at 0 K, without vibrations or spin–orbit coupling. The periodic cell has 259 atoms, and two boundaries about 16 Å apart, which an inversion makes alike. r²SCAN relaxed its atoms (to 0.015 eV/Å, on a coarser mesh, and without the program's test for saddles) and its third vector. The energies are single points on a mesh of 20 k-points in the whole zone, in a single layer along the normal, with a Gaussian smearing of 0.15 eV extrapolated to none, and with the search for lower electronic states on. Those in PBEsol and RPBE are on r²SCAN's structures, scaled evenly to each method's own bulk volume. The plane waves fade out smoothly around 540 eV in r²SCAN, 510 eV in PBEsol and 510 eV in RPBE. The segregation energy is the mean cost of moving a guest to the boundary from the perfect crystal, so a negative one favours the boundary. In the perfect crystal the guest has the lowest of 3 forms that r²SCAN relaxed, in holes that a learned potential proposed or in an atom's place. That cell is fixed, and has 144 sites and 78 k-points. Any of the host's atoms that are gained or lost count at the bulk's energy. The clean boundary has the same cutoffs and k-points.", "method_of_the_resistance": "Landauer transmission at zero bias between two semi-infinite perfect crystals, from plane-wave PAW DFT in our DFT code, in r²SCAN, PBEsol and LAK (the meta-GGA of Lebeda, Aschebrock and Kümmel), all on one structure. The junction's potential comes from a slab of 383 atoms, with about 15 Å or more of each crystal, k-points that span 38 Å or more, a Gaussian smearing of 0.1 eV and no search for lower electronic states. Each crystal's potential comes from a bulk run of its own. The plane waves fade out smoothly around 540 eV in r²SCAN, 510 eV in PBEsol and 570 eV in LAK. The conductance per area, G, is averaged over the electrons' energies at 300 K, with the atoms at rest, and is summed over 62 inequivalent k-points in r²SCAN, on a fixed mesh of 12×10. With G₁ and G₂ the perfect crystals' ballistic conductances, the specific resistance is 1/G − (1/G₁ + 1/G₂)/2, a formula that takes the arriving electrons' directions to be randomised. 1 fΩ m² is 10⁻¹⁵ Ω m². The junction is one boundary of the periodic cell, cut midway to the next on each side, and not relaxed again. The program's second, refined self-consistent run was left out.", "structure_found_by": "The clean boundary is the lowest that r²SCAN relaxed after a search on learned potentials. Each of its repeats was given 4 guests. 2 independent searches, and one more from their best, made 2,834 trials on the learned NEP89 and PET-MAD-XS, many with annealing, that varied the guests' places and the host's atoms. The learned PET-MAD ranked the best, and another learned potential annealed the lowest again. r²SCAN relaxed 8 candidates, and this is the lowest that ended soundly, as the relaxation's mesh ranked them. No larger repeat was tried, and the search kept the boundary to a layer about 10 Å thick. The host could rebuild, so the added resistance includes any change of the host's own form, and the segregation energy any gain that the clean boundary's search had missed.", "tests": "For three lone O and C atoms at such boundaries in Ru and Cu, finer meshes at the boundary changed the segregation energy by at most 0.025 eV (2.5%). A finer sum over k-points, with 15 Å of each crystal in place of 11, changed the added resistance by at most 3% of itself. Thicker grains weren't tested with a guest. Without one, grains about 1.7 times as thick changed the resistance by 7% in MoSi2, by 4% in Cu and by under 2% in seven other conductors. On 15 ordered grain boundaries in 11 conductors, 25 Å of each crystal in the slab changed the resistance by at most 0.5%. As a second code, SIESTA with TBtrans repeated 21 of our smaller general boundaries and faults in PBEsol, on the same structures and by the same formula. Of those, 9 had guests, and all were drawn at random. Our DFT code's whole resistance differed from SIESTA's by a median 0.9%, and by at most 19%.", "lab_check": "We found no usable measurement of what a known amount of an impurity adds to a boundary's resistance. On elemental metals' clean boundaries this method missed its lab check, as in earlier studies, since real polycrystals resisted up to several times as much. These energies haven't been compared with measurements.", "geometry": {"chosen": "At random, from the boundaries with unlike planes on the two sides that fit a small periodic cell, are turned by over 15° and lie over 10° from a symmetric one, leaving out those near Σ3 to Σ11. It stands for a general boundary, but isn't a draw from a real film's.", "lower grain": {"plane": "(3 -4 0)", "along_x": "[4 3 1]"}, "upper grain": {"plane": "(2 -11 10)", "along_x": "[5 0 -1]"}, "disorientation_deg": 52.2, "that_smallest_equivalent_rotation's_axis_from_the_boundary's_normal_deg": 90, "sigma": 75, "largest_strain_of_either_grain_in_the_plane_percent": 0.0, "r²SCAN_lattice_constants_A": [3.576, 3.576, 3.576]}, "doubts": ["Some of these results are doubtful; see the notes after them."], "guests_per_nm2": 4.17, "segregation_energy_eV": {"r²SCAN": -1.11, "PBEsol": -0.95, "RPBE": -0.93}, "resistance": {"r²SCAN": {"specific_resistance_fOhm_m2": 0.652, "conductance_per_fOhm_m2": 0.6633, "perfect_crystal's_ballistic_conductance_per_fOhm_m2": 1.17, "percent_of_channels_reflected": 43.2, "percent_that_must_reflect_for_want_of_a_channel_at_the_same_wavevector_of_this_cell": 3.0, "change_in_the_resistance_on_every_other_k_point_percent": -0.2}, "PBEsol": {"specific_resistance_fOhm_m2": 0.613, "conductance_per_fOhm_m2": 0.6809, "perfect_crystal's_ballistic_conductance_per_fOhm_m2": 1.17, "percent_of_channels_reflected": 41.8, "percent_that_must_reflect_for_want_of_a_channel_at_the_same_wavevector_of_this_cell": 3.0, "change_in_the_resistance_on_every_other_k_point_percent": -0.3}, "LAK": {"specific_resistance_fOhm_m2": 0.687, "conductance_per_fOhm_m2": 0.6475, "perfect_crystal's_ballistic_conductance_per_fOhm_m2": 1.17, "percent_of_channels_reflected": 44.5, "percent_that_must_reflect_for_want_of_a_channel_at_the_same_wavevector_of_this_cell": 3.0, "change_in_the_resistance_on_every_other_k_point_percent": -0.3}}, "its_range_across_methods_as_percent_of_their_mean": 11.3, "resistivity_that_one_such_boundary_across_a_line_every_10_nm_would_add_uOhm_cm": {"r²SCAN": 6.52, "PBEsol": 6.13, "LAK": 6.87}, "the_clean_boundary": {"r²SCAN_energy_J_m2": 0.93, "specific_resistance_fOhm_m2": {"r²SCAN": 0.196, "PBEsol": 0.195, "LAK": 0.202}}, "added_resistance": {"fOhm_m2": {"r²SCAN": 0.456, "PBEsol": 0.418, "LAK": 0.485}, "as_percent_of_the_clean": {"r²SCAN": 232.6, "PBEsol": 214.2, "LAK": 240.4}, "agreement": "Every method has the resistance rise.", "fOhm_m2_on_every_other_k_point": {"r²SCAN": 0.451, "PBEsol": 0.414, "LAK": 0.481}}, "the_boundary": {"about": "In r²SCAN, against the perfect crystal with as many atoms. An atom is disturbed if its dozen or so nearest neighbours lie, as a root mean square, over 0.25 Å from their places on either side. Those counts, the distances and the holes are of the host's atoms alone. A guest's neighbours reach to 1.25 times its shortest bond to another element, allowing for the atoms' sizes.", "guests": [{"height_over_the_boundary's_plane_A": 0.9, "neighbours_A": [["Cu", 2.31], ["Cu", 2.31], ["Cu", 2.34], ["Cu", 2.35], ["Cu", 2.39], ["Cu", 2.51], ["Cu", 2.58]], "Voronoi_volume_A3": 13.5, "Bader_charge_e": -0.76}, {"height_over_the_boundary's_plane_A": 0.3, "neighbours_A": [["Cu", 2.31], ["Cu", 2.33], ["Cu", 2.37], ["Cu", 2.38], ["Cu", 2.43], ["Cu", 2.58], ["Cu", 2.58], ["Cu", 2.65]], "Voronoi_volume_A3": 13.3, "Bader_charge_e": -0.79}, {"height_over_the_boundary's_plane_A": -0.7, "neighbours_A": [["Cu", 2.21], ["Cu", 2.27], ["Cu", 2.29], ["Cu", 2.32], ["Cu", 2.53], ["Cu", 2.75]], "Voronoi_volume_A3": 13.6, "Bader_charge_e": -0.78}, {"height_over_the_boundary's_plane_A": -1.2, "neighbours_A": [["Cu", 2.27], ["Cu", 2.32], ["Cu", 2.35], ["Cu", 2.39], ["Cu", 2.45], ["Cu", 2.65], ["Cu", 2.8]], "Voronoi_volume_A3": 13.9, "Bader_charge_e": -0.75}], "the_guest_in_the_bulk": {"sort": "in an atom's place", "neighbours_A": [["Cu", 2.55], ["Cu", 2.56], ["Cu", 2.56], ["Cu", 2.56], ["Cu", 2.56], ["Cu", 2.56], ["Cu", 2.56], ["Cu", 2.57], ["Cu", 2.57], ["Cu", 2.57], ["Cu", 2.57], ["Cu", 2.57]], "Voronoi_volume_A3": 11.9, "Bader_charge_e": -0.75}, "host's_atoms_gained_by_each_repeat": 1, "with_the_guests": {"repeat's_area_A2": 95.9, "excess_volume_A3_per_A2": 0.89, "disturbed_atoms_per_nm2": 42.8, "thickness_of_their_layer_A": 6.8, "change_in_pairs_within_3.05_A_per_nm2": {"Cu–Cu": -36.5}, "shortest_distances_A": {"Cu–Cu": {"here": 2.28, "in_the_bulk": 2.53}}, "roomiest_hole's_distance_to_its_atoms_A": {"here": 2.39, "in_the_bulk": 1.79}}, "clean": {"repeat's_area_A2": 95.9, "excess_volume_A3_per_A2": 0.21, "disturbed_atoms_per_nm2": 38.6, "thickness_of_their_layer_A": 5.9, "change_in_pairs_within_3.05_A_per_nm2": {"Cu–Cu": -10.4}, "shortest_distances_A": {"Cu–Cu": {"here": 2.29, "in_the_bulk": 2.53}}, "roomiest_hole's_distance_to_its_atoms_A": {"here": 2.0, "in_the_bulk": 1.79}}}, "structure": {"repeat_in_the_plane_A": [[9.1162, 0.0, 0.0], [2.1037, 10.5187, 0.0]], "lower_crystal": {"fills_the_heights_below_A": -0.179, "vectors_A": [[0.7012, 3.5062, 0.0], [-8.415, 3.5062, 0.0], [-2.4544, 0.4909, 0.3576]], "atoms_A": [["Cu", 0.701, 3.506, 0.0]]}, "atoms_between_A": [["Cu", 0.704, 3.503, -0.003], ["Cu", 0.0, 0.0, 0.0], ["Cu", 1.4, 7.015, 0.003], ["Cu", 7.362, 3.995, 0.357], ["Cu", 8.067, 7.504, 0.364], ["Cu", 6.664, 0.493, 0.366], ["Cu", 4.207, 0.982, 0.709], ["Cu", 4.909, 4.486, 0.713], ["Cu", 5.608, 7.993, 0.718], ["Cu", 1.752, 1.467, 1.062], ["Cu", 2.456, 4.983, 1.069], ["Cu", 3.155, 8.48, 1.08], ["Cu", 9.116, 5.467, 1.423], ["Cu", 8.418, 1.96, 1.427], ["Cu", 9.817, 8.978, 1.442], ["Cu", 6.663, 5.955, 1.784], ["Cu", 5.961, 2.452, 1.789], ["Cu", 7.36, 9.469, 1.79], ["Cu", 3.507, 2.945, 2.13], ["Cu", 4.908, 9.953, 2.144], ["Cu", 4.211, 6.445, 2.149], ["Cu", 1.058, 3.438, 2.491], ["Cu", 1.752, 6.937, 2.502], ["Cu", 2.456, 10.437, 2.502], ["Cu", 7.72, 3.918, 2.858], ["Cu", 8.412, 7.431, 2.859], ["Cu", 7.014, 0.422, 2.879], ["Cu", 4.562, 0.914, 3.209], ["Cu", 5.271, 4.417, 3.213], ["Cu", 5.959, 7.909, 3.214], ["Cu", 2.102, 1.41, 3.555], ["Cu", 2.815, 4.907, 3.567], ["Cu", 3.505, 8.389, 3.587], ["Cu", 9.464, 5.396, 3.919], ["Cu", 8.771, 1.891, 3.92], ["Cu", 10.169, 8.888, 3.947], ["Cu", 7.017, 5.874, 4.283], ["Cu", 7.701, 9.392, 4.287], ["Cu", 6.327, 2.4, 4.309], ["Cu", 3.873, 2.891, 4.612], ["Cu", 5.259, 9.884, 4.637], ["Cu", 4.562, 6.348, 4.681], ["Cu", 1.391, 3.396, 4.988], ["Cu", 2.807, 10.365, 4.996], ["Cu", 2.1, 6.826, 5.031], ["Cu", 8.758, 7.339, 5.334], ["Cu", 8.06, 3.852, 5.386], ["Cu", 7.377, 0.353, 5.387], ["Cu", 4.946, 0.863, 5.707], ["Cu", 6.281, 7.809, 5.709], ["Cu", 5.601, 4.383, 5.75], ["Cu", 2.452, 1.38, 6.011], ["Cu", 3.88, 8.291, 6.054], ["Cu", 3.135, 4.819, 6.086], ["Cu", 9.127, 1.836, 6.393], ["Cu", 10.535, 8.802, 6.422], ["Cu", 9.718, 5.314, 6.449], ["Cu", 8.069, 9.32, 6.757], ["Cu", 7.243, 5.745, 6.824], ["Cu", 6.736, 2.373, 6.856], ["Cu", 5.649, 9.841, 7.046], ["Cu", 4.258, 2.849, 7.067], ["Cu", 4.82, 6.258, 7.423], ["Cu", 3.184, 10.306, 7.47], ["Cu", 1.688, 3.395, 7.527], ["S", 8.592, 7.307, 7.775], ["Cu", 7.698, 0.255, 7.851], ["Cu", 2.298, 6.217, 7.883], ["Cu", 8.429, 3.867, 8.116], ["Cu", 5.305, 0.919, 8.177], ["S", 3.345, 8.13, 8.271], ["Cu", 5.958, 4.233, 8.367], ["Cu", 2.884, 1.386, 8.391], ["Cu", 9.432, 1.697, 8.762], ["Cu", 3.462, 4.254, 8.871], ["Cu", 6.745, 6.612, 9.124], ["S", 6.204, 9.728, 9.287], ["Cu", 7.101, 2.192, 9.398], ["Cu", 10.02, 7.326, 9.637], ["Cu", 1.22, 4.88, 9.67], ["S", 9.782, 9.655, 9.873], ["Cu", 4.099, 10.483, 10.111], ["Cu", 4.62, 7.881, 10.131], ["Cu", 1.888, 2.59, 10.158], ["Cu", 4.974, 2.856, 10.258], ["Cu", 4.944, 5.448, 10.282], ["Cu", 5.575, 0.446, 10.598], ["Cu", 7.924, 8.359, 10.632], ["Cu", 8.702, 3.375, 10.783], ["Cu", 8.35, 5.829, 10.787], ["Cu", 9.019, 0.912, 11.028], ["Cu", 2.733, 6.4, 11.132], ["Cu", 2.44, 8.879, 11.14], ["Cu", 3.186, 4.028, 11.441], ["Cu", 3.454, 1.428, 11.604], ["Cu", 5.881, 9.436, 11.681], ["Cu", 6.288, 6.906, 11.707], ["Cu", 6.592, 4.378, 11.754], ["Cu", 6.918, 1.954, 11.949], ["Cu", 9.38, 9.935, 12.163], ["Cu", 9.753, 7.384, 12.183], ["Cu", 1.001, 4.898, 12.253], ["Cu", 1.331, 2.423, 12.498], ["Cu", 3.77, 10.448, 12.596], ["Cu", 4.142, 7.931, 12.633], ["Cu", 4.539, 5.481, 12.801], ["Cu", 4.866, 2.954, 12.923], ["Cu", 5.198, 0.451, 13.09], ["Cu", 7.651, 8.446, 13.162], ["Cu", 7.994, 5.932, 13.269], ["Cu", 8.344, 3.45, 13.353], ["Cu", 8.684, 0.962, 13.539], ["Cu", 2.038, 8.953, 13.635], ["Cu", 2.395, 6.453, 13.71], ["Cu", 2.749, 3.969, 13.888], ["Cu", 3.092, 1.474, 14.051], ["Cu", 5.542, 9.487, 14.126], ["Cu", 5.907, 6.992, 14.226], ["Cu", 6.257, 4.48, 14.336], ["Cu", 6.602, 1.988, 14.493], ["Cu", 9.056, 9.992, 14.606], ["Cu", 9.404, 7.476, 14.682], ["Cu", 9.754, 4.981, 14.801], ["Cu", 0.979, 2.493, 14.973], ["Cu", 1.332, -0.006, 15.082], ["Cu", 3.793, 7.999, 15.155], ["Cu", 4.149, 5.508, 15.295], ["Cu", 4.505, 3.019, 15.448], ["Cu", 4.849, 0.516, 15.568], ["Cu", 7.308, 8.52, 15.654], ["Cu", 7.653, 6.013, 15.787]], "upper_crystal": {"fills_the_heights_above_A": 15.845, "vectors_A": [[9.1162, 0.0, 0.0], [2.1037, 10.5187, 0.0], [0.3506, -2.5011, 0.1192]], "atoms_A": [["Cu", 7.652, 6.019, 15.785]]}}, "notes_on_the_results": {"doubts": ["The host has changed its form, which the added resistance includes. With the guests taken out again, r²SCAN relaxes it to 0.13 eV a repeat above the clean form, where it has 0.173 fΩ m² against the clean form's 0.196.", "Fewer than two of the independent searches ended on a form that r²SCAN puts within 0.03 J/m² of this one, so a lower one may well exist."]}, "run_times": ["search for the boundary's low forms, on the learned potentials NEP89, PET-MAD-XS and PET-MAD, 3 runs: 4,194 to 4,364 s each on 32 vCPUs (AMD EPYC).", "anneals by molecular dynamics, and relaxations with a learned potential, and not DFT (259 atoms): 603 s on one shared H100.", "r²SCAN relaxation of a form of the boundary, in our DFT code, 8 runs (259 atoms): 12 to 25 s each on one H200.", "r²SCAN single points of the grains' perfect crystals, in our DFT code, 2 runs (1 atoms): 8 to 14 s each on one H200.", "r²SCAN relaxation of the clean boundary, in our DFT code (249 atoms): 11 s on one H200.", "relaxations of the guest in the perfect crystal's holes, on the learned potential PET-MAD (145 atoms): 203 s on 32 vCPUs (AMD EPYC).", "r²SCAN relaxation of the guest in the perfect crystal, in our DFT code, 3 runs (144 to 145 atoms): 15 to 19 s each on one H200.", "r²SCAN single point of the perfect supercell, in our DFT code (144 atoms): 45 s on 16 vCPUs (AMD EPYC).", "r²SCAN single point of the guest in the perfect crystal, in our DFT code (144 atoms): 100 s on one H200.", "r²SCAN single point of the perfect supercell, in our DFT code (144 atoms): 127 s on one H200.", "PBEsol relaxation of the bulk, in our DFT code (1 atoms): 6 s on 16 vCPUs (AMD EPYC).", "PBEsol single point of the guest in the perfect crystal, in our DFT code (144 atoms): 51 s on one H200.", "PBEsol single point of the perfect supercell, in our DFT code (144 atoms): 35 s on one H200.", "RPBE relaxation of the bulk, in our DFT code (1 atoms): 6 s on 16 vCPUs (AMD EPYC).", "RPBE single point of the guest in the perfect crystal, in our DFT code (144 atoms): 71 s on one H200.", "RPBE single point of the perfect supercell, in our DFT code (144 atoms): 41 s on one H200.", "r²SCAN single point of the bicrystal with its guests, in our DFT code (259 atoms): 84 s on one H200.", "PBEsol single point of the bicrystal with its guests, in our DFT code (259 atoms): 41 s on one H200.", "PBEsol single points of the grains' perfect crystals, in our DFT code (1 atoms): 14 s on one H200.", "RPBE single point of the bicrystal with its guests, in our DFT code (259 atoms): 60 s on one H200.", "RPBE single points of the grains' perfect crystals, in our DFT code (1 atoms): 12 s on one H200.", "r²SCAN single point of the bicrystal, in our DFT code (249 atoms): 128 s on one H200.", "PBEsol single point of the bicrystal, in our DFT code (249 atoms): 43 s on one H200.", "RPBE single point of the bicrystal, in our DFT code (249 atoms): 45 s on one H200.", "r²SCAN transmission in our DFT code, 3 runs (378 to 383 atoms): 236 to 265 s each on one H200.", "PBEsol transmission in our DFT code, 2 runs (378 to 383 atoms): 217 to 226 s each on one H200.", "LAK transmission in our DFT code, 2 runs (378 to 383 atoms): 263 to 264 s each on one H200.", "r²SCAN relaxation of the boundary with its guests taken out again, in our DFT code (251 atoms): 24 s on one H200."]}